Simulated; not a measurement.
{"formula": "CaRhAl4", "space_group": "Pmma", "property": "electric field gradients and quadrupole couplings", "method": {"name": "r²SCAN", "program": "dft", "known_error": "In our tests on 74 crystals, 83 quadrupole couplings of various elements lay typically 10% from the measured ones, and within 25% four times in five, though small ones can be far off."}, "notes": ["The gradients are for atoms at rest. Vzz is the tensor's principal value of largest size. A coupling is the size of eQVzz/h, for the isotope's tabulated quadrupole moment Q (Stone, IAEA, INDC(NDS)-0833, 2021). A site's number counts its element's sites in the structure's order."], "caution": "Some of these results are doubtful; see the notes after them.", "structure": {"cell": {"a": 7.893, "b": 4.044, "c": 6.925}, "sites": [["Ca", "2e", 0.25, 0, 0.3877], ["Rh", "2e", 0.25, 0, 0.8122], ["Al", "2a", 0, 0, 0], ["Al", "2f", 0.25, 0.5, 0.0493], ["Al", "4j", 0.0638, 0.5, 0.7015]], "relaxed_in": "r²SCAN", "starting_structure": "a calculated one from the Open Quantum Materials Database"}, "values": {"sites": {"Ca": {"Vzz_1e21_V_per_m2": -2.21, "asymmetry": 0.87, "isotope": "43Ca", "quadrupole_coupling_size_MHz": 2.18, "highest_NQR_line_MHz": 0.428}, "Rh": {"Vzz_1e21_V_per_m2": 1.28, "asymmetry": 0.56}, "Al1": {"Vzz_1e21_V_per_m2": -5.47, "asymmetry": 0.19, "Vzz_axis": "towards a neighbouring Rh", "isotope": "27Al", "quadrupole_coupling_size_MHz": 19.4, "highest_NQR_line_MHz": 5.78}, "Al2": {"Vzz_1e21_V_per_m2": 1.13, "asymmetry": 0.65, "Vzz_axis": "along a", "isotope": "27Al", "quadrupole_coupling_size_MHz": 4.01, "highest_NQR_line_MHz": 1.12}, "Al3": {"Vzz_1e21_V_per_m2": 1.54, "asymmetry": 0.51, "Vzz_axis": "at 90° to its shortest bond (to Rh)", "isotope": "27Al", "quadrupole_coupling_size_MHz": 5.45, "highest_NQR_line_MHz": 1.56}}}, "ground_state": {"method": "r²SCAN", "program": "dft", "energy_above_hull_meV_per_atom": 26, "magnetic_order": "none"}, "notes_on_the_results": {"notes": ["By Löwdin's projections, Al1's p orbital along the axis of Vzz holds 0.83 electrons, and the two across it 0.65 each on average; Al2's p orbital along the axis of Vzz holds 0.70 electrons, and the two across it 0.77 each on average; Al3's p orbital along the axis of Vzz holds 0.71 electrons, and the two across it 0.77 each on average. These counts move charge from anions to cations, so they compare only between sites with like neighbours, and to about 0.03 electron. In our tests an imbalance of under 0.2 electron followed the gradient poorly.", "At Ca and Rh, a coarser mesh of k-points may change the gradient by up to a quarter, or by 0.04 × 10²¹ V/m² where it is small.", "Where the asymmetry is near 1, Vzz's sign and axis say little."]}, "run_times": {"this_property": ["r²SCAN single point with electric field gradients (12 atoms, 840 k-points): 9 s on 16 vCPUs (AMD EPYC).", "r²SCAN single point with electric field gradients (12 atoms, 400 k-points): 18 s on 4 vCPUs (AMD EPYC).", "r²SCAN single point (12 atoms, 400 k-points): 25 s on 4 vCPUs (AMD EPYC).", "Together these used 5.3 vCPU-minutes."]}}